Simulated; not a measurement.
{"formula": "Cu5Sb", "space_group": "Cmmm", "property": "optical response and colour of a metal", "method": {"name": "r²SCAN", "program": "dft", "known_error": "In our tests on 21 metals, its reflectance near 633 nm missed the measured one by 4 percentage points in the median, but by 19 to 28 in copper, TiN and AuAl₂, and in an earlier test by 38 in VN."}, "notes": ["The spectrum is that of independent particles, without local fields or spin–orbit coupling. The free electrons' damping isn't calculated, but taken as 0.1 eV. The transitions between bands are smeared by 0.1 eV, and their lifetimes, which would smooth peaks and dips, are left out.", "A reflectance is a flat surface's at normal incidence, and the colour is that of its mirror reflection in daylight. They and ε are means over polarisations. The film is free-standing and has that mean ε, and the sunlight is AM1.5G. The sphere is far smaller than the wavelength, and a value for a range is a mean over photon energy.", "r²SCAN puts the filled d bands of Cu too high, so any transitions from them begin too low, in a true metal by some tenths of an eV.", "The lowest plasmon is taken as the first energy at which ε₁ rises through zero with an ε₂ under 2, or under 5 if that zero is sharp. The strongest peak of energy loss can lie far higher. Over 8 eV ε₁ often grazes zero, so the plasmon can be many eV wide, and another zero could have counted. Its energy hasn't been tested against measurement."], "structure": {"cell": {"a": 3.795, "b": 11.166, "c": 3.782}, "sites": [["Cu", "2a", 0, 0, 0], ["Cu", "4i", 0, 0.3238, 0], ["Cu", "4j", 0, 0.1726, 0.5], ["Sb", "2c", 0.5, 0, 0.5]], "relaxed_in": "r²SCAN", "starting_structure": "a calculated one from the Alexandria database"}, "values": {"unscreened_plasma_energy_of_free_electrons_eV": 7.41, "least_unscreened_plasma_energy_over_polarisations_eV": 7.12, "polarisation_of_plasmon_and_onset": "none, as they are those of the mean ε", "lowest_plasmon_eV": 15.87, "interband_onset_eV": null, "reflectance_percent": {"450 nm": 51, "550 nm": 59, "633 nm": 60, "650 nm": 64}, "permittivity_at_633_nm": {"ε1": -7.3, "ε2": 12}, "interband_ε2": {"0.5 eV": 46, "0.75 eV": 26, "1 eV": 18, "1.25 eV": 15, "1.5 eV": 16, "2 eV": 12, "3 eV": 12, "5 eV": 7.3}, "plasmonic_quality_−ε1/ε2_at_633_nm": 0.6, "colour_CIELAB": {"L*": 81, "a*": -3, "b*": 5, "C*": 6}, "sunlight_absorbed_by_an_opaque_piece_percent": 29, "daylight_through_a_10_nm_film_percent": 29, "width_of_hyperbolic_range_eV": 0.0, "absorption_of_a_small_sphere_in_water_um2_per_um3": {"400 to 700 nm": 20, "700 to 1350 nm": 3.7}, "mean_interband_ε2_from_800_to_2500_nm": 22}, "ground_state": {"method": "r²SCAN", "program": "dft", "energy_above_hull_meV_per_atom": 83, "magnetic_order": "none"}, "notes_on_the_results": {"notes": ["The free electrons' plasma energy is 7.41 eV (7.6 along a, 7.5 along b and 7.1 along c). With the transitions between bands, the lowest plasmon lies at 15.87 eV, where the mean ε₁ rises through zero and ε₂, with the free electrons' part, is 0.88.", "Up to 8 eV, the mean ε₂ of the transitions between bands has a local peak of 15 at 2.2 eV. It is already over 1 at 0.3 eV, the lowest energy that is looked at, so no onset is given. A clear window, in which it stays under 1 just above the plasmon, is looked for only where the plasmon lies under 5 eV.", "At 633 nm, depending on the polarisation, it reflects 56% along a, 64% along b and 61% along c, a contrast of 8 points.", "The absorption of a small sphere of it in water has no strong, clear peak between 0.5 and 5 eV, but rises to 67 μm² per μm³ by 5 eV. The sphere's plasmon needs ε₁ near −3.5 and a small ε₂."]}, "run_times": {"this_property": ["r²SCAN single point with independent-particle optics (6 atoms, 756 k-points, 378-point k-mesh for the optics, 83 bands, k·p interpolation between the k-points): 56 s on 4 vCPUs (AMD EPYC)."]}}